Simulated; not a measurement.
{"formula": "Ta2O5", "space_group": "C2/c", "property": "a dopant's or impurity's charge states, levels and formation energy", "of": {"defect": "Sn on Ta's site"}, "series": ["Guests on Ta's site in Ta2O5 (C2/c)", "Sn on Ta's site in different crystals"], "results": {"r²SCAN": {"method": {"name": "r²SCAN supercell at one k-point, searched from several starting structures in PBEsol, corrected for its size, and set against HSE06's band edges, with the energies of the states that are stable or nearly so from a larger supercell of 168 atoms", "program": "VASP 6.6.1 for the supercells and the alignment of the band edges, and our DFT code for the host's permittivities, gap in HSE06 and competing phases, with our own scripts for the search, the relaxations and the size correction", "known_error": "As it's run here, 23 levels of single acceptors were 0.20 eV from measured ones on average, or 48% of their mean depth, and mostly too deep. It gave no value for 1 more, which may be the harder ones. The tests of the method as it's run here weren't blind: the calculation, and our rules for which values count, were refined after results on those cases had been seen, though nothing was fitted to them. With earlier builds and no larger supercell, a blind test missed our pass mark on 15 acceptors, whose depths were 0.20 eV from measured ones on average (75% of the mean depth), and mostly too large. Formation energies were checked only for 8 interstitial 3d metals in Si, and were 0.43 eV (16%) from measured ones on average, and mostly too low.", "formation_energies": "They are VASP's, all raised by 0.03 eV, which is our DFT code's difference from it on single points at a charge of −1, each with its own elements. That is because VASP's PAW files here are lighter."}, "values": {"host_band_gap_in_HSE06_eV": 4.74, "stable_charges": [1, 0, -1], "transition_levels": [{"charges": "+1/0", "rests_on": "a bond between the host's own O atoms, which the guest hardly binds or doesn't bind, in the structure that was found", "above_valence_band_eV": 0.29, "below_conduction_band_eV": 4.45}, {"charges": "0/-1", "above_valence_band_eV": 0.93, "below_conduction_band_eV": 3.81}], "formation_energy_with_fermi_level_at_valence_band_top_eV": {"+1": 1.9, "0": 2.19, "-1": 3.12}, "formation_energy_with_fermi_level_in_mid_gap_eV": 0.75, "growth_for_these_energies": {"favours_the_defect": "most", "chemical_potentials_from_elements_at_0_K_eV": {"Sn": -3.41, "Ta": -8.07}, "in_equilibrium_with": ["O₂ gas at 1000 K and 1 bar", "solid SnO₂ from the Materials Project"]}, "unpaired_electrons": {"+1": 0, "0": 1, "-1": 0}, "capture_of_a_carrier": {"charge_before": 0, "captures": "electron", "zero_phonon_line_eV": 3.81, "relaxation_energy_eV": 1.3, "mean_phonon_energy_meV": 51, "huang_rhys_factor": 25.5, "classical_barrier_to_nonradiative_capture_eV": 1.21, "emission_peak_if_radiative_eV": 2.51, "emission_width_at_300_K_eV": 0.7}, "further_charges_may_be_stable": true}, "bader_charges": {"method": "Bader's partition of r²SCAN's density in our DFT code, on VASP's structures and spins, in units of e. They are usually much smaller than formal charges.", "by_the_cell's_charge": {"+1": {"guest": 2.64, "atom_that_it_replaces": 3.05, "nearest_neighbours": [{"element": "O", "count": 6, "mean_charge": -1.06, "in_the_perfect_crystal": -1.23}]}, "0": {"guest": 2.66, "atom_that_it_replaces": 3.05, "nearest_neighbours": [{"element": "O", "count": 6, "mean_charge": -1.17, "in_the_perfect_crystal": -1.23}]}, "−1": {"guest": 2.65, "atom_that_it_replaces": 3.05, "nearest_neighbours": [{"element": "O", "count": 6, "mean_charge": -1.24, "in_the_perfect_crystal": -1.23}]}}}, "second_code": {"method": "Our DFT code repeated the stable states in r²SCAN as single points on VASP's structures and spins, with its own PAW files and its own energies of the elements. It then searched each for a lower electronic state, with the spin free and the atoms held. The structures, the band edges, any change in a larger supercell and any hydrogen-like estimate are taken from the first calculation, so those aren't checked.", "levels_above_valence_band": {"(+1/0)": {"VASP_eV": 0.29, "dft_eV": 0.33, "difference_as_percent_of_the_gap": 0.9}, "(0/−1)": {"VASP_eV": 0.93, "dft_eV": 0.94, "difference_as_percent_of_the_gap": 0.2}}, "formation_energy_from_the_elements_in_mid_gap": {"VASP_eV": 5.38, "dft_eV": 5.41, "difference_as_percent": 0.5}, "search_by_charge": {"+1": "It found no state more than 0.05 eV lower.", "0": "It found no state more than 0.05 eV lower.", "−1": "It found no state more than 0.05 eV lower."}}, "g0w0": {"method": "Our DFT code ran G₀W₀ from r²SCAN, without spin–orbit coupling, on the host's own cell, with a k-mesh of 3×3×3, and on the defect's closed shells, with the supercell's 70 sites and one k-point. A closed shell's quasiparticle gives the level with the atoms held, and our own code corrects that for the cell's size, taking its charge as a point. VASP's energy of the relaxation that follows is added where an electron leaves, and subtracted where one arrives. A level that takes several electrons at once is the mean of its steps. These levels weren't converged in the cell's size or checked against measurements, and a d or f level can depend strongly on the functional from which G₀W₀ starts.", "host's_gap_eV": 4.9, "levels": {"(+1/0)": {"r²SCAN's_level_as_percent_of_HSE06's_gap": 6, "G₀W₀'s_level_above_its_valence_band_eV": 0.59, "as_percent_of_its_gap": 12, "steps": [{"from_charge": 1, "to_charge": 0, "G₀W₀'s_level_with_the_atoms_held_eV": 4.61, "r²SCAN's_relaxation_energy_in_the_first_supercell_eV": 3.94, "change_in_a_larger_supercell_eV": -0.07}]}}}}, "HSE06": {"method": {"name": "HSE06 supercell at one k-point, with the atoms relaxed from where r²SCAN left them after a search in PBEsol, and corrected for its size, with r²SCAN's changes of energy in a larger supercell of 168 atoms", "program": "Our DFT code, after the semilocal runs in VASP 6.6.1, with our own scripts for the search, the relaxations and the size correction", "known_error": "As it's run here, 22 levels of single acceptors were 0.12 eV from measured ones on average, or 29% of their mean depth. It gave no value for 2 more, which may be the harder ones. The tests of the method as it's run here weren't blind: the calculation, and our rules for which values count, were refined after results on those cases had been seen, though nothing was fitted to them."}, "values": {"host_band_gap_eV": 4.75, "stable_charges": [1, 0, -1], "transition_levels": [{"charges": "+1/0", "above_valence_band_eV": 0.6, "below_conduction_band_eV": 4.15}, {"charges": "0/-1", "above_valence_band_eV": 0.92, "below_conduction_band_eV": 3.83}], "further_charges_may_be_stable": true}}, "DD-RSH-CAM": {"method": {"name": "DD-RSH-CAM supercell at one k-point, with the atoms relaxed from where r²SCAN left them after a search in PBEsol, and from its own state with a further hole, and corrected for its size, with r²SCAN's changes of energy in a larger supercell of 168 atoms", "program": "Our DFT code, after the semilocal runs in VASP 6.6.1, with our own scripts for the search, the relaxations and the size correction", "known_error": "As it's run here, 20 levels of single acceptors were 0.53 eV from measured ones on average, or 122% of their mean depth, and mostly too deep. We count that as a miss. It gave no value for 4 more, which may be the harder ones. The tests of the method as it's run here weren't blind: the calculation, and our rules for which values count, were refined after results on those cases had been seen, though nothing was fitted to them."}, "values": {"host_band_gap_eV": 5.64, "stable_charges": [0, -1], "further_charges_may_be_stable": true, "transition_levels": [{"charges": "0/-1", "above_valence_band_eV": 1.81, "below_conduction_band_eV": 3.83}]}}}, "formation_energy_from_the_elements_in_mid_gap": {"about": "The guest comes from its element at 0 K, and any atom that it replaces returns to its own, so no compound limits their chemical potentials. The Fermi level is in the middle of HSE06's gap, and each method has its own lowest charge there. The elements have r²SCAN's structures and magnetic orders in each method, but for weak moments and moves worth under 0.05 eV, and any change that r²SCAN found in a larger supercell is added in each, unless the notes on HSE06 say otherwise. Unless it's noted otherwise, the r²SCAN and rev-vdW-DF2 values are VASP's, shifted by our DFT code's difference from it on single points in r²SCAN. The HSE06 value comes from the same code and supercells as its levels, with no dispersion forces. The rev-vdW-DF2 value comes from single points in VASP on r²SCAN's structures and spins, at each charge within 0.5 eV of the lowest in r²SCAN. HSE06's and rev-vdW-DF2's formation energies haven't been checked against measurements. HSE06's value rests on elemental Ta, and a hybrid is poorly suited to a metal with partly filled d bands.", "r²SCAN": {"program": "VASP, shifted towards our DFT code", "charge": -1, "energy_eV": 5.41}, "HSE06": {"program": "our DFT code", "charge": -1, "energy_eV": 5.52, "by_charge_with_fermi_level_at_valence_band_top_eV": {"+1": 6.38, "0": 6.98, "−1": 7.9}}, "rev-vdW-DF2": {"program": "VASP, shifted towards our DFT code", "charge": -1, "energy_eV": 5.25}, "agreement": {"on_the_sign": "they agree", "spread_eV": 0.27, "spread_as_percent_of_the_mean_size": 5}}, "explaining_quantities": {"about": "These are for the first supercell, and the charges that came out stable, except those whose energy is only an estimate. Each functional relaxes from the last one's structure, and stops once it's predicted to gain under 8 meV more (16 in r²SCAN, after its first step), so distances may be a few hundredths of an Å off its own minimum, or still the last one's. One k-point can split bonds that should be equal, by as much as 6% for a soft centre in a narrow gap, and so a splitting of that size doesn't show a real distortion. A guest's move off its site may be false too. Orbitals are Kohn–Sham ones at the supercell's one k-point, which misses the band edges, and count from that functional's own valence-band top with no correction for the cell's charge, so they aren't transition levels. The nearest atoms needn't all be bonded.", "host_band_edges_on_r²SCAN's_structure_with_the_mean_potentials_aligned": {"r²SCAN": {"valence_band_top_eV": 0.0, "conduction_band_bottom_eV": 3.63}, "HSE06": {"valence_band_top_eV": -0.72, "conduction_band_bottom_eV": 4.02}}, "host_static_permittivity_in_r²SCAN_principal_values": [20.1, 29.1, 47.3], "r²SCAN": {"moments_and_shares": "within VASP's atomic spheres", "nearest_atoms_of_the_replaced_atom_Å": {"O": [1.84, 1.91, 1.99, 1.99, 2.13, 2.16]}, "by_charge": {"+1": {"nearest_atoms_Å": {"O": [1.94, 1.97, 1.98, 2.12, 2.13, 2.24]}, "guest_off_its_site_Å": 0.23, "largest_move_of_a_host_atom_Å": 0.72, "the_cell's_moment_μB": 0, "highest_filled_orbital": {"eV": -0.05, "percent_on_the_guest": 0}, "lowest_empty_orbital": {"eV": 3.17, "percent_on_the_guest": 0}}, "0": {"nearest_atoms_Å": {"O": [2.0, 2.02, 2.04, 2.06, 2.07, 2.1]}, "guest_off_its_site_Å": 0.16, "largest_move_of_a_host_atom_Å": 0.15, "the_cell's_moment_μB": 1, "moment_on_the_guest_μB": -0.01, "highest_filled_orbital": {"eV": -0.12, "percent_on_the_guest": 0}, "lowest_empty_orbital": {"eV": 1.01, "percent_on_the_guest": 1}}, "-1": {"no_atom_moved_in_this_functional": true, "nearest_atoms_Å": {"O": [1.97, 2.01, 2.04, 2.06, 2.14, 2.14]}, "guest_off_its_site_Å": 0.06, "largest_move_of_a_host_atom_Å": 0.12, "the_cell's_moment_μB": 0, "highest_filled_orbital": {"eV": -0.09, "percent_on_the_guest": 0}, "lowest_empty_orbital": {"eV": 3.73, "percent_on_the_guest": 2}}}}, "HSE06": {"moments_and_shares": "Hirshfeld's and Voronoi's, in our DFT code", "nearest_atoms_of_the_replaced_atom_Å": {"O": [1.83, 1.91, 1.98, 1.99, 2.12, 2.15]}, "by_charge": {"+1": {"nearest_atoms_Å": {"O": [1.93, 1.96, 1.98, 2.1, 2.11, 2.22]}, "guest_off_its_site_Å": 0.24, "largest_move_of_a_host_atom_Å": 0.72, "the_cell's_moment_μB": 0, "highest_filled_orbital": {"eV": -0.07, "percent_on_the_guest": 0}, "lowest_empty_orbital": {"eV": 4.79, "percent_on_the_guest": 1}}, "0": {"nearest_atoms_Å": {"O": [1.99, 2.02, 2.04, 2.06, 2.06, 2.11]}, "guest_off_its_site_Å": 0.16, "largest_move_of_a_host_atom_Å": 0.16, "the_cell's_moment_μB": 1, "moment_on_the_guest_μB": 0.02, "highest_filled_orbital": {"eV": -0.14, "percent_on_the_guest": 0}, "lowest_empty_orbital": {"eV": 2.31, "percent_on_the_guest": 1}}, "-1": {"nearest_atoms_Å": {"O": [1.97, 2.0, 2.03, 2.06, 2.11, 2.13]}, "guest_off_its_site_Å": 0.06, "largest_move_of_a_host_atom_Å": 0.11, "the_cell's_moment_μB": 0, "highest_filled_orbital": {"eV": -0.11, "percent_on_the_guest": 0}, "lowest_empty_orbital": {"eV": 4.86, "percent_on_the_guest": 1}}}}, "DD-RSH-CAM": {"moments_and_shares": "Hirshfeld's and Voronoi's, in our DFT code", "nearest_atoms_of_the_replaced_atom_Å": {"O": [1.82, 1.9, 1.98, 1.99, 2.12, 2.14]}, "by_charge": {"+1": {"is_settled": false, "nearest_atoms_Å": {"O": [2.0, 2.01, 2.03, 2.05, 2.06, 2.09]}, "guest_off_its_site_Å": 0.17, "largest_move_of_a_host_atom_Å": 0.22, "the_cell's_moment_μB": 2, "moment_on_the_guest_μB": 0.02, "highest_filled_orbital": {"eV": -0.17, "percent_on_the_guest": 0}, "lowest_empty_orbital": {"eV": 3.64, "percent_on_the_guest": 0}}, "0": {"nearest_atoms_Å": {"O": [1.98, 2.02, 2.04, 2.04, 2.06, 2.11]}, "guest_off_its_site_Å": 0.18, "largest_move_of_a_host_atom_Å": 0.17, "the_cell's_moment_μB": 1, "moment_on_the_guest_μB": 0.02, "highest_filled_orbital": {"eV": -0.15, "percent_on_the_guest": 0}, "lowest_empty_orbital": {"eV": 4.08, "percent_on_the_guest": 1}}, "-1": {"nearest_atoms_Å": {"O": [1.96, 2.0, 2.02, 2.05, 2.1, 2.12]}, "guest_off_its_site_Å": 0.07, "largest_move_of_a_host_atom_Å": 0.11, "the_cell's_moment_μB": 0, "highest_filled_orbital": {"eV": -0.13, "percent_on_the_guest": 0}, "lowest_empty_orbital": {"eV": 5.75, "percent_on_the_guest": 1}}}}}, "structure": {"host": {"relaxed_in": "r²SCAN", "relaxed_by": "our DFT code", "cell": {"a": 12.823, "b": 4.867, "c": 5.535, "beta": 103.8}, "sites": [["Ta", "8f", 0.1403, 0.2463, 0.2657], ["O", "4e", 0, 0.1033, 0.25], ["O", "8f", 0.1103, 0.4453, 0.9752], ["O", "8f", 0.2049, 0.0705, 0.6276]], "starting_structure": "a calculated one from the Open Quantum Materials Database"}, "defect_in_r²SCAN": {"supercell_vectors_Å": [[6.411, -7.301, 0.028], [-7.755, -2.434, 5.341], [-5.068, -7.301, -5.397]], "the_16_nearest_atoms_from_the_guest_by_charge_Å": {"+1": [["O", -1.85, -0.6, -0.04], ["O", 1.12, -1.42, -0.78], ["O", 0.02, 1.18, -1.59], ["O", 0.37, -0.64, 1.99], ["O", 0.09, 1.84, 1.07], ["O", 1.54, 1.4, 0.83], ["O", -1.03, -1.47, -2.7], ["O", 2.85, -1.1, 1.33], ["O", -0.61, -3.13, 1.14], ["Ta", 2.21, 0.23, 2.65], ["Ta", -3.52, 0.22, -0.16], ["O", -2.83, 1.73, -1.25], ["Ta", 0.74, -2.21, -2.69], ["Ta", -0.63, -2.21, 2.74], ["Ta", 2.95, -2.19, -0.18], ["O", 2.58, 1.81, -1.98]], "0": [["O", -1.86, -0.71, -0.24], ["O", -0.76, 1.61, 0.96], ["O", 0.98, -1.53, -0.92], ["O", 0.29, -0.81, 1.87], ["O", -0.01, 0.96, -1.83], ["O", 1.81, 0.95, 0.48], ["Ta", 2.16, 0.08, 2.42], ["O", 2.79, -1.4, 1.27], ["O", -0.72, -3.3, 0.97], ["O", -1.16, -1.64, -2.94], ["Ta", -3.56, 0.02, -0.32], ["Ta", -0.73, -2.38, 2.56], ["O", 2.33, 1.57, -2.22], ["O", -2.91, 1.54, -1.43], ["O", 0.94, 3.36, -0.88], ["Ta", -0.73, 2.52, 2.54]], "-1": [["O", -0.06, 0.95, -1.72], ["O", -1.85, -0.77, -0.13], ["O", -0.75, 1.58, 1.06], ["O", 1.01, -1.6, -0.82], ["O", 0.31, -0.84, 1.94], ["O", 1.85, 0.91, 0.57], ["Ta", 2.16, 0.05, 2.5], ["O", 2.81, -1.45, 1.36], ["O", -1.14, -1.69, -2.83], ["O", -2.91, 1.5, -1.34], ["O", 0.98, 3.32, -0.78], ["Ta", -3.54, -0.03, -0.23], ["O", -0.71, -3.36, 1.07], ["Ta", -0.7, -2.41, 2.64], ["O", 2.5, 1.59, -2.14], ["Ta", 0.59, 2.4, -2.7]]}}}, "notes": {"on all the methods": ["Charges from +1 to −3 were calculated, in a supercell of 70 atoms whose images lie 9.7 Å apart. There, at one mean-value k-point, away from Γ, VASP relaxed 90 defect structures with PBEsol, and then, with r²SCAN, the best at each charge that the defect held. A relaxation stops, often at its first step in the second functional, once it is predicted to gain under 4 meV more in the first or 8 meV in the second (16 after its first step), and that gain is counted. One that runs out of steps may have up to 50 meV left. The size correction (after Kumagai and Oba) uses a static permittivity of 20 to 47 by axis. Of the structures in PBEsol, 28 began from random distortions, at charges of +1, 0 and −1, and 21 of these came to no usable end. Where PBEsol left other forms near the best there, the lowest few were relaxed in r²SCAN too. Last, at +1, 16 in PBEsol began with two of the host's O atoms joined. That stage found no clearly lower state that is counted.", "Only the nearest neighbours are listed, so longer bonds may be left out.", "Every value leaves out spin–orbit coupling, which in r²SCAN narrows the host's gap by 0.03 eV (1%).", "The host was relaxed with its symmetry kept. On a coarser k-mesh that both codes took, VASP's gap with the supercell's PAW files differs from our DFT code's in HSE06 by −0.093 eV (−2.0%), and in DD-RSH-CAM by −0.162 eV (−2.9%). The conduction-band bottom is set by our DFT code's gap, so depths below it from VASP's cells would change by as much against VASP's own.", "DD-RSH-CAM's share of exact exchange comes from the electronic permittivity in r²SCAN, and wasn't made self-consistent. Fitted to the screening in the random-phase approximation on r²SCAN's bands, its inverse range is 1.43 Å⁻¹.", "The search can still miss a lower structure. In 91 settled defects of a random sample, twelve further random starting structures at each charge that they held lowered the least energy at some Fermi level by over 0.1 eV in 11, in r²SCAN's first supercell. The median of those falls was 0.4 eV (17% of the gap), and the largest 1.9 eV. Counting unstable charges too, 27 of 424 states fell by over 0.1 eV. This record's values include no such further random structures.", "To scale any error here, 0.1 eV is 2.1% of this crystal's gap in HSE06. The tests and other runs of ours that the methods' notes cite mostly used earlier builds of the programs."], "on r²SCAN": ["Aligned by the mean electrostatic potential, HSE06's valence-band top lies 0.72 eV below r²SCAN's, and its conduction-band bottom 0.39 eV above r²SCAN's, whose gap is 3.63 eV with the supercell's settings. Unless it is said below, a deep level stays put while those edges move, so its depth changes by that edge's shift.", "With r²SCAN, VASP also relaxed the states that are stable or nearly so in a larger supercell, of 168 atoms whose images lie 12.8 Å apart, and corrected them likewise. That changed their energies by +0.08 eV at +1, +0.01 eV at 0 and +0.02 eV at −1. The results include those changes, while the structures are the first cell's. Any other charge takes the change of the nearest one that was repeated. Counting from the valence-band top, the first cell alone gave (+1/0) at 0.36 eV; (0/−1) at 0.92 eV.", "At a charge of −1, it has 6 O at 1.97 to 2.14 Å, where Ta had 6 O at 1.84 to 2.15 Å. At a charge of 0, with one unpaired electron and 69% of the atoms' spin on one O, it has 6 O at 2.00 to 2.10 Å, where Ta had 6 O at 1.84 to 2.15 Å. At a charge of +1, it has 6 O at 1.94 to 2.24 Å, where Ta had 6 O at 1.84 to 2.15 Å, and one O atom has moved 0.7 Å off its site, and two O have formed a bond of 1.53 Å.", "At a charge of 0 the defect can capture an electron from the conduction-band bottom, which frees 3.81 eV. The atoms then move, by 3.4 amu^½ Å in mass-weighted distance, and give 1.30 eV to phonons, so the emission peaks at 2.51 eV. That relaxation includes its change of −0.19 eV from the first supercell to the larger one in r²SCAN. Of the first supercell's 1.49 eV, 0.34 eV is the correction for the cell's size, mostly for the ions' polarisation beyond it. The motion and its forces are only those within the cell. By the forces that set off that motion, the phonons' mean energy is 51 meV, and so the Huang–Rhys factor is 26. That makes the band 0.61 eV wide at half its height in the cold, and 0.70 eV at 300 K. The two states' parabolas cross 1.2 eV up, which is the classical barrier to capture without light. Any error in HSE06's gap passes into these energies. Stiff modes rule the phonons' mean energy, so the Huang–Rhys factor is a lower bound. In our tests of an earlier version of this method in GaN, emission peaks were 0.15 to 0.9 eV too low, or 4 to 26% of its gap.", "O₂ is taken as no richer than at 1000 K and 1 bar, and all else is at 0 K. With the Fermi level less than 1.62 eV below the conduction-band bottom its energy is below zero, so it would form until it had pushed the Fermi level back.", "The level (+1/0) lies inside r²SCAN's own valence band, and would leave the gap if it moved with that edge to HSE06's. By this method, the last hole at a charge of +1 is bound hardly more deeply, if at all, than one that traps itself in the perfect crystal, which gains 0.50 eV with its self-interaction avoided. So it may belong or pass to the host, and that charge may not be stable. In such a compound of Ta, HSE06's gap may be too wide as well as too narrow, and the levels' depths err with it. The edges' error also passes into the formation energies of charged states, and of those with a shallow or localised carrier.", "The search didn't go past a charge of +1, at which two O are bonded to each other. Such a state can often take a further hole, so a higher charge may be stable.", "The chemical potentials rest on energies at 0 K in r²SCAN, by our DFT code, of the elements, the host and any competing phases, each relaxed within its symmetry and searched for lower magnetic states in small cells. Those phases were picked from lists of known and predicted crystals by earlier calculations and learned potentials' estimates, so one may have been missed. Unmeasured cells that seem to be only the host with a little of the guest weren't counted.", "Between the charges +1 and 0 this Sn's Bader charge changes by only 0.02 e, so the carriers that make that difference probably lie mostly on the host's atoms.", "Between the charges 0 and −1 this Sn's Bader charge changes by only 0.01 e, so the carriers that make that difference probably lie mostly on the host's atoms.", "This Sn has no valence electron left to give once the defect's charge is −1, so at +1 the further holes are on the host's atoms."], "on HSE06": ["Our DFT code then relaxed the perfect cell and three of the defect's structures in HSE06, on the same lattice. The perfect cell's atoms moved by up to 0.04 Å, which gained 0.10 eV, and the defect's structures were given the same moves beforehand. The valence-band top and the gap of 4.75 eV are HSE06's by our DFT code for the crystal's own cell, whose atoms were relaxed likewise, but on a k-mesh and with its symmetry kept. That widened the gap by 0.01 eV.", "At each structure's end our DFT code searched for a lower electronic state, with the net spin free. The atoms were held in that search, so it can miss a state that is lower only once they have moved. For the states that count it found none more than 0.03 eV lower.", "With r²SCAN, VASP also relaxed the states that are stable or nearly so in a larger supercell, of 168 atoms whose images lie 12.8 Å apart, and corrected them likewise. That changed their energies by +0.08 eV at +1, +0.01 eV at 0 and +0.02 eV at −1. HSE06 wasn't run in that cell, and its energies at those charges are given the same changes. Any other charge takes the change of the nearest one that was repeated.", "Counting from the valence-band top, the study from r²SCAN's energies, in HSE06's gap of 4.74 eV on r²SCAN's structure, has (+1/0) at 0.29 eV; (0/−1) at 0.93 eV.", "At a charge of −1, it has 6 O at 1.97 to 2.13 Å, where Ta had 6 O at 1.83 to 2.15 Å. At a charge of 0, with one unpaired electron and 79% of the atoms' spin on one O, it has 6 O at 1.99 to 2.11 Å, where Ta had 6 O at 1.83 to 2.15 Å. At a charge of +1, it has 6 O at 1.93 to 2.22 Å, where Ta had 6 O at 1.83 to 2.15 Å, and one O atom has moved 0.7 Å off its site, and two O have formed a bond of 1.49 Å.", "The defect's own relaxation in HSE06 gained 0.04 eV at +1, 0.02 eV at 0 and 0.01 eV at −1.", "That relaxation includes its change of −0.19 eV from the first supercell to the larger one in r²SCAN. Of the first supercell's 1.57 eV, 0.36 eV is the correction for the cell's size, mostly for the ions' polarisation beyond it. The motion and its forces are only those within the cell. By the forces that set off that motion, the phonons' mean energy is 51 meV, and so the Huang–Rhys factor is 27. That makes the band 0.62 eV wide at half its height in the cold, and 0.72 eV at 300 K. The two states' parabolas cross 1.1 eV up, which is the classical barrier to capture without light. Any error in HSE06's gap passes into these energies. Stiff modes rule the phonons' mean energy, so the Huang–Rhys factor is a lower bound. This hybrid's light, as it's calculated here, wasn't checked against measurement.", "In the study in r²SCAN, the last hole at a charge of +1 is bound hardly more deeply, if at all, than one that traps itself in the perfect crystal, which gains 0.50 eV with its self-interaction avoided. So it may belong or pass to the host, and that charge may not be stable. In such a compound of Ta, HSE06's gap may be too wide as well as too narrow, and the levels' depths err with it.", "The search didn't go past a charge of +1, at which two O are bonded to each other. Such a state can often take a further hole, so a higher charge may be stable.", "The search can miss holes that are trapped on separate anions, and the hybrid was given a further start for them only where its notes say so, on one choice of atoms. So a state with several holes may lie lower than any here, by some tenths of an eV or more, which would move or add levels on the valence band's side.", "This Sn has no valence electron left to give once the defect's charge is −1, so at +1 the further holes are on the host's atoms."], "on DD-RSH-CAM": ["Our DFT code then relaxed the perfect cell and four of the defect's structures in DD-RSH-CAM, on the same lattice. The perfect cell's atoms moved by up to 0.07 Å, which gained 0.39 eV, and the defect's structures were given the same moves beforehand. The valence-band top and the gap of 5.64 eV are DD-RSH-CAM's by our DFT code for the crystal's own cell, whose atoms were relaxed likewise, but on a k-mesh and with its symmetry kept. That widened the gap by 0.02 eV. DD-RSH-CAM's share of exact exchange falls from 100% at short range to 19% at long range, which is the inverse of the crystal's electronic permittivity, and is half way between at 0.3 Å. Where a band edge is made of d levels whose shell isn't full, DD-RSH-CAM's gap can be far too wide: by 1 to 3 eV in the monoxides from MnO to NiO (Liu et al., 2020, J. Phys.: Condens. Matter 32, 015502). In our tests it is 0.7 eV too wide in TiO₂, whose shell is empty, and in LiCoO₂, whose cobalt has no moment, it is 6.5 eV where HSE06 gives 4.2.", "A charge of +1 isn't counted, since its last carriers may belong to the host, and stay near the defect only in so small a cell. But it may be a real state of the defect.", "At each structure's end our DFT code searched for a lower electronic state, with the net spin free. The atoms were held in that search, so it can miss a state that is lower only once they have moved. For the states that count it found none more than 0.03 eV lower.", "At a charge of +1 the defect was also relaxed from this hybrid's state at a charge of 0, with a further hole put on another O nearby, which gave the state that counts, whose gain on relaxing is from there. It takes the larger supercell's change at 0, whatever is said of its own charge.", "With r²SCAN, VASP also relaxed the states that are stable or nearly so in a larger supercell, of 168 atoms whose images lie 12.8 Å apart, and corrected them likewise. That changed their energies by +0.08 eV at +1, +0.01 eV at 0 and +0.02 eV at −1. DD-RSH-CAM wasn't run in that cell, and its energies at those charges are given the same changes. Any other charge takes the change of the nearest one that was repeated.", "Counting from the valence-band top, the study from r²SCAN's energies, in HSE06's gap of 4.7 eV, has (+1/0) at 0.29 eV; (0/−1) at 0.93 eV. That puts (+1/0) 4.45 eV and (0/−1) 3.81 eV below HSE06's conduction-band bottom.", "At a charge of −1, it has 6 O at 1.96 to 2.12 Å, where Ta had 6 O at 1.82 to 2.14 Å. At a charge of 0, with one unpaired electron and 86% of the atoms' spin on one O, it has 6 O at 1.98 to 2.11 Å, where Ta had 6 O at 1.82 to 2.14 Å. At a charge of +1, with two unpaired electrons and 85% of the atoms' spin on two O, it has 6 O at 2.00 to 2.09 Å, where Ta had 6 O at 1.82 to 2.14 Å.", "The defect's own relaxation in DD-RSH-CAM gained 0.51 eV at +1, 0.05 eV at 0 and 0.02 eV at −1.", "That relaxation includes its change of −0.19 eV from the first supercell to the larger one in r²SCAN. Of the first supercell's 1.79 eV, 0.37 eV is the correction for the cell's size, mostly for the ions' polarisation beyond it. The motion and its forces are only those within the cell. By the forces that set off that motion, the phonons' mean energy is 50 meV, and so the Huang–Rhys factor is 32. That makes the band 0.66 eV wide at half its height in the cold, and 0.77 eV at 300 K. The two states' parabolas cross 0.78 eV up, which is the classical barrier to capture without light. Any error in DD-RSH-CAM's gap passes into these energies. Stiff modes rule the phonons' mean energy, so the Huang–Rhys factor is a lower bound. This hybrid's light, as it's calculated here, wasn't checked against measurement.", "The search can miss holes that are trapped on separate anions, and the hybrid was given a further start for them only where its notes say so, on one choice of atoms. So a state with several holes may lie lower than any here, by some tenths of an eV or more, which would move or add levels on the valence band's side.", "A further hole began with its spin parallel to the others. "]}, "run_times": ["HSE06 single point, with a search for lower states, in our DFT code, 2 runs (70 atoms): 444 to 684 s each on 8 vCPUs (AMD EPYC, Intel Xeon).", "HSE06 relaxation, with a search for lower states, in our DFT code (70 atoms): 16 s on one H200.", "HSE06 band edges of the host in our DFT code (14 atoms): 24 s on 16 vCPUs (AMD EPYC).", "HSE06 relaxation of the host's own cell in our DFT code (14 atoms): 191 s on 8 vCPUs (Intel Xeon).", "HSE06 band edges of the host in our DFT code (14 atoms): 157 s on 8 vCPUs (Intel Xeon).", "HSE06 relaxation, with a search for lower states, in our DFT code, 3 runs (70 atoms): 1,508 to 2,232 s each on 8 vCPUs (Intel Xeon).", "DD-RSH-CAM single point, with a search for lower states, in our DFT code, 2 runs (70 atoms): 330 to 620 s each on 8 vCPUs (AMD EPYC, Intel Xeon).", "DD-RSH-CAM relaxation, with a search for lower states, in our DFT code, 5 runs (70 atoms): 625 to 3,949 s each on 8 vCPUs (AMD EPYC, Intel Xeon).", "DD-RSH-CAM band edges of the host in our DFT code (14 atoms): 86 s on 16 vCPUs (AMD EPYC).", "DD-RSH-CAM relaxation of the host's own cell in our DFT code (14 atoms): 487 s on 8 vCPUs (Intel Xeon).", "DD-RSH-CAM band edges of the host in our DFT code (14 atoms): 159 s on 8 vCPUs (AMD EPYC).", "HSE06 single point of a reference in our DFT code, 2 runs (1 to 2 atoms): 22 to 27 s each on 8 vCPUs (AMD EPYC).", "r²SCAN single point, with a search for lower states, in our DFT code, 4 runs (70 atoms): 41 to 118 s each on 8 vCPUs (AMD EPYC).", "r²SCAN single point of a reference in our DFT code, 2 runs (1 to 2 atoms): 3 to 4 s each on 8 vCPUs (AMD EPYC).", "G₀W₀ of the host in our DFT code (14 atoms): 18 s on 16 vCPUs (AMD EPYC).", "G₀W₀ of a doped supercell in our DFT code (70 atoms): 99 s on 16 vCPUs (Intel Xeon)."]}